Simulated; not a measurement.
{"conductor": "CoSi2 (fluorite)", "boundary": "Σ3 (112)[1-10] symmetric tilt boundary", "disorientation_deg": 60.0, "guest": "W in place of Co", "series": ["The resistance that guests add to the Σ3 (112)[1-10] symmetric tilt boundary of CoSi2 (fluorite)", "The resistance that W adds to conductors' grain boundaries"], "method": "Landauer transmission at zero bias between two semi-infinite perfect crystals, from plane-wave PAW DFT in our DFT code, in r²SCAN, PBEsol and LAK (the meta-GGA of Lebeda, Aschebrock and Kümmel), all on one structure. The junction's potential comes from a slab of 135 atoms, with about 15 Å or more of each crystal, k-points that span 38 Å or more, a Gaussian smearing of 0.1 eV and no search for lower electronic states. Each crystal's potential comes from a bulk run of its own. The plane waves fade out smoothly around 510 eV in r²SCAN, 390 eV in PBEsol and 570 eV in LAK. The conductance per area, G, is averaged over the electrons' energies at 300 K, with the atoms at rest, and is summed over 598 inequivalent k-points in r²SCAN, which the program refined. With G₁ and G₂ the perfect crystals' ballistic conductances, the specific resistance is 1/G − (1/G₁ + 1/G₂)/2, a formula that takes the arriving electrons' directions to be randomised. 1 fΩ m² is 10⁻¹⁵ Ω m². Those sizes and methods are of the cell with 2.89 guests per nm². The clean boundary has the same cutoffs, in its own repeat.", "structure_found_by": "The clean boundary is flat, ordered and at 0 K. 869 trials on interatomic potentials, ranked by the learned potential PET-MAD, proposed its forms, at the crystal's own composition. r²SCAN relaxed the best in a periodic bicrystal, whose boundaries are about 12 Å apart, and this is the lowest that ended soundly, or the simplest that ties with it. It was then set between two perfect crystals at r²SCAN's lattice, which were held at the offset of that bicrystal's grains, and r²SCAN relaxed the 19 Å between them again, in a slab with about 7 Å or more of each. At 0.96 guests per nm², a learned potential proposed the guest's sites, r²SCAN relaxed 6 of them, and the lowest sound one was taken. Each denser cell starts from that site in a smaller repeat, with no new search, so it needn't be the lowest form at its coverage, and whether it would form wasn't calculated. Every cell was relaxed as a bicrystal with guests at one of its two boundaries, whose grains could part and slide, and then between perfect crystals as the clean one was. The guests are an ordered array, and not a random one. The dilute guest had no moment over 0.1 μB, so no cell has spin.", "tests": "On 15 ordered grain boundaries in 11 conductors, 25 Å of each crystal in the slab changed the resistance by at most 0.5%. Relaxing a region about 10 Å thicker around each of those boundaries changed its resistance by at most 2%. As a second code, SIESTA with TBtrans repeated 200 of our smaller ordered boundaries in PBEsol, on the same structures and by the same formula. Of those, 95 had a guest, and 183 were drawn at random. It gave no result on 2 more. Our DFT code's whole resistance differed from SIESTA's by a median 1.3%, and by at most 20%. In seven null tests, in which the guest was the host's own atom in a shaken supercell, the resistance came within 1.5% of the clean boundary's, and our margin for a real change is twice that. Without the refined run, what the guests add in the main method moved by a median 0.2% of the clean boundary's resistance, and by at most 3%, in 51 cells of 19 cases. A null test at copper's coherent twin was then 3.6% off, so without that run the margin is 7% at a boundary that reflects under a tenth.", "lab_check": "We found no usable measurement of what a known amount of an impurity adds to a boundary's resistance. On elemental metals' clean boundaries this method missed its lab check, as in earlier studies, since real polycrystals resisted up to several times as much.", "the_dilute_site": {"about": "In r²SCAN, PBEsol and RPBE, on r²SCAN's structures, scaled to each method's lattice, at a fixed length and at 0 K. A negative energy favours the boundary over the guest's lowest such site in the bulk. In 20 tests, twice the area moved such an energy by about 0.04 eV on average (3 to 6% of the mean size), and by 0.2 eV at most. The lab check above isn't of these energies.", "sort": "in place of Co", "distance_from_the_boundary's_plane_A": 0.14, "segregation_energy_eV": {"r²SCAN": -1.22, "PBEsol": -1.08, "RPBE": -1.09}}, "by_coverage": [{"guests_per_nm2": 0.96, "guests'_spacing_along_their_rows_and_between_those_A": [9.2, 11.3], "doubts": ["Some of these results are doubtful; see the notes after them."], "results": {"r²SCAN": {"specific_resistance_fOhm_m2": 2.08, "conductance_per_fOhm_m2": 0.3019, "perfect_crystal's_ballistic_conductance_per_fOhm_m2": 0.811, "percent_of_channels_reflected": 62.8, "program's_estimate_of_the_k_sum's_error_in_the_conductance_percent": 0.7}, "PBEsol": {"specific_resistance_fOhm_m2": 1.94, "conductance_per_fOhm_m2": 0.3161, "perfect_crystal's_ballistic_conductance_per_fOhm_m2": 0.817, "percent_of_channels_reflected": 61.3, "program's_estimate_of_the_k_sum's_error_in_the_conductance_percent": 0.7}, "LAK": {"specific_resistance_fOhm_m2": 2.21, "conductance_per_fOhm_m2": 0.2898, "perfect_crystal's_ballistic_conductance_per_fOhm_m2": 0.806, "percent_of_channels_reflected": 64.1, "program's_estimate_of_the_k_sum's_error_in_the_conductance_percent": 0.6}}, "clean_boundary's_specific_resistance_fOhm_m2": {"r²SCAN": 1.71, "PBEsol": 1.6, "LAK": 1.8}, "added_resistance_fOhm_m2": {"r²SCAN": 0.37, "PBEsol": 0.34, "LAK": 0.41}, "added_as_percent_of_the_clean": {"r²SCAN": 22, "PBEsol": 21, "LAK": 23}, "agreement": "All 3 methods with a value have it raise the resistance, by 21% to 23%.", "in_r²SCAN": {"guest's_neighbours_within_1.25_times_its_shortest_bonds_A": {"Si": [2.46, 2.46, 2.48, 2.53, 2.53, 2.57, 2.59, 2.67]}, "widening_over_the_clean_boundary_A": 0.06, "grains'_slide_from_the_start_A": 0.17, "largest_change_in_a_distance_under_3.5_A_from_the_start_A": 0.06, "guest's_Bader_charge_e": -0.08}, "notes_on_the_results": {"doubts": ["In r²SCAN and PBEsol and LAK this cell or the clean one lacks the second, refined self-consistent run, so their difference is less sure."]}}, {"guests_per_nm2": 2.89, "guests'_spacing_along_their_rows_and_between_those_A": [3.8, 9.2], "doubts": ["Some of these results are doubtful; see the notes after them."], "results": {"r²SCAN": {"specific_resistance_fOhm_m2": 2.82, "conductance_per_fOhm_m2": 0.2467, "perfect_crystal's_ballistic_conductance_per_fOhm_m2": 0.812, "percent_of_channels_reflected": 69.6, "program's_estimate_of_the_k_sum's_error_in_the_conductance_percent": 0.7}, "PBEsol": {"specific_resistance_fOhm_m2": 2.71, "conductance_per_fOhm_m2": 0.2544, "perfect_crystal's_ballistic_conductance_per_fOhm_m2": 0.817, "percent_of_channels_reflected": 68.9, "program's_estimate_of_the_k_sum's_error_in_the_conductance_percent": 0.6}, "LAK": {"specific_resistance_fOhm_m2": 2.89, "conductance_per_fOhm_m2": 0.2423, "perfect_crystal's_ballistic_conductance_per_fOhm_m2": 0.807, "percent_of_channels_reflected": 70.0, "program's_estimate_of_the_k_sum's_error_in_the_conductance_percent": 0.7}}, "clean_boundary's_specific_resistance_fOhm_m2": {"r²SCAN": 1.71, "PBEsol": 1.6, "LAK": 1.8}, "added_resistance_fOhm_m2": {"r²SCAN": 1.11, "PBEsol": 1.1, "LAK": 1.08}, "added_as_percent_of_the_clean": {"r²SCAN": 65, "PBEsol": 69, "LAK": 60}, "agreement": "All 3 methods with a value have it raise the resistance, by 60% to 69%.", "in_r²SCAN": {"guest's_neighbours_within_1.25_times_its_shortest_bonds_A": {"Si": [2.47, 2.47, 2.51, 2.58, 2.6, 2.62, 2.62, 2.89]}, "widening_over_the_clean_boundary_A": 0.22, "grains'_slide_from_the_start_A": 0.61, "largest_change_in_a_distance_under_3.5_A_from_the_start_A": 0.42, "guest's_Bader_charge_e": 0.09}, "notes_on_the_results": {"doubts": ["From its start at the searched site the grains slid by 0.6 Å, and neighbours' distances changed by up to 0.4 Å. So the boundary has changed its form, and the added resistance includes that.", "In r²SCAN and PBEsol and LAK this cell or the clean one lacks the second, refined self-consistent run, so their difference is less sure."]}}], "the_boundary": {"about": "In r²SCAN, for the clean boundary in the periodic bicrystal. A bond joins unlike atoms within 2.88 Å. An atom is disturbed if its neighbours lie, as a root mean square, over a tenth of the shortest bond from their places in either grain.", "lattice_constants_A": [5.316, 5.316, 5.316], "energy_J_m2": 0.712, "excess_volume_A3_per_A2": 0.14, "repeat's_area_A2": 34.6, "the_boundary's_plane_is": "no mirror or glide plane", "disturbed_atoms_per_nm2": 43.3, "net_bonds_missing_per_nm2": 2.9, "shortest_distances_A": {"bicrystal": {"Co–Co": 2.41, "Co–Si": 2.22, "Si–Si": 2.42}, "bulk": {"Co–Co": 3.76, "Co–Si": 2.3, "Si–Si": 2.66}}}, "structure_at_2.89_guests_per_nm2": {"guest's_place_among_the_atoms_between_counted_from_0": 25, "repeat_in_the_plane_A": [[3.7587, 0.0, 0.0], [0.0, 9.2068, 0.0]], "lower_crystal": {"fills_the_heights_below_A": 2.693, "vectors_A": [[-3.7587, 0.0, 0.0], [0.0, -9.2068, 0.0], [1.8793, -3.0689, 1.085]], "atoms_A": [["Co", 2.819, -1.188, -0.02], ["Si", 2.819, -0.421, 2.15], ["Si", 2.819, 1.113, 6.49]]}, "atoms_between_A": [["Si", 0.94, 1.1, 3.205], ["Si", 0.94, 5.71, 3.248], ["Co", 0.94, 8.01, 3.253], ["Si", 2.819, 7.246, 4.356], ["Si", 2.82, 2.646, 4.306], ["Co", 2.819, 4.941, 4.327], ["Si", 0.94, 4.175, 5.413], ["Si", 0.94, 8.739, 5.438], ["Co", 0.94, 1.851, 5.364], ["Si", 2.82, 1.065, 6.402], ["Si", 2.82, 5.677, 6.494], ["Co", 2.82, 7.969, 6.584], ["Si", 0.94, 2.65, 7.502], ["Co", 0.94, 4.953, 7.628], ["Si", 0.94, 7.237, 7.679], ["Co", 2.82, 1.827, 8.53], ["Si", 2.82, 4.131, 8.666], ["Si", 2.82, 8.713, 8.732], ["Si", 0.94, 1.056, 9.513], ["Si", 0.94, 5.625, 9.787], ["Co", 0.94, 8.04, 10.052], ["Si", 2.82, 2.494, 10.679], ["Si", 2.82, 7.063, 10.868], ["Co", 2.82, 4.792, 10.937], ["Si", 0.94, 3.835, 11.783], ["W", 0.94, 1.262, 12.017], ["Si", 0.94, 7.89, 12.321], ["Si", 2.82, 5.914, 13.128], ["Co", 2.82, 3.482, 13.161], ["Si", 2.82, 1.291, 13.62], ["Co", 0.94, 6.718, 14.227], ["Si", 0.94, 4.399, 14.388], ["Si", 0.94, 9.03, 14.52], ["Si", 2.82, 7.423, 15.469], ["Si", 2.82, 2.89, 15.496], ["Co", 2.82, 0.521, 15.625], ["Si", 0.941, 5.955, 16.504], ["Co", 0.941, 3.649, 16.537], ["Si", 0.94, 1.336, 16.682], ["Co", 2.82, 6.681, 17.63], ["Si", 2.82, 4.39, 17.672], ["Si", 2.82, 8.983, 17.757], ["Si", 0.941, 7.45, 18.749], ["Si", 0.941, 2.876, 18.753], ["Co", 0.941, 0.555, 18.821], ["Si", 2.82, 1.346, 19.867], ["Si", 2.82, 5.942, 19.836], ["Co", 2.82, 3.639, 19.843], ["Si", 0.941, 4.403, 20.929], ["Si", 0.941, 8.998, 20.974], ["Co", 0.941, 6.702, 20.931]], "upper_crystal": {"fills_the_heights_above_A": 21.484, "vectors_A": [[3.7587, 0.0, 0.0], [0.0, 9.2068, 0.0], [-1.8793, 3.0689, 1.085]], "atoms_A": [["Co", 0.941, 9.781, 12.261], ["Si", 0.941, 9.014, 14.432], ["Si", 0.941, 7.479, 18.772]]}}, "run_times": ["r²SCAN relaxation between two leads, in our DFT code (87 atoms): 24 s on one H200.", "r²SCAN relaxation of a bicrystal and its third vector, in our DFT code (198 atoms): 176 s on 32 vCPUs (AMD EPYC).", "r²SCAN relaxation of a bicrystal and its third vector, in our DFT code (198 atoms): 11 s on one H100.", "r²SCAN relaxation between two leads, in our DFT code, 2 runs (87 to 261 atoms): 86 to 339 s each on 32 vCPUs (AMD EPYC, Intel Xeon).", "r²SCAN transmission in our DFT code, 2 runs (135 to 405 atoms): 70 to 274 s each on one H100.", "PBEsol transmission in our DFT code (405 atoms): 201 s on one H100.", "LAK transmission in our DFT code, 2 runs (135 to 405 atoms): 63 to 306 s each on one H100.", "PBEsol transmission in our DFT code, 2 runs (135 atoms): 467 to 1,537 s each on 32 vCPUs (AMD EPYC, Intel Xeon).", "r²SCAN relaxation of a bicrystal and its third vector, in our DFT code, 2 runs (66 atoms): 37 to 140 s each on 16 vCPUs (AMD EPYC, Intel Xeon).", "r²SCAN transmission in our DFT code (135 atoms): 1,359 s on 32 vCPUs (AMD EPYC 9755).", "LAK transmission in our DFT code (135 atoms): 944 s on 32 vCPUs (AMD EPYC)."]}